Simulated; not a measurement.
{"formula": "LiMo4O6(PO4)4", "space_group": "P-1", "property": "electric field gradients and quadrupole couplings", "method": {"name": "r²SCAN+U (U = 2.7 eV on Mo)", "program": "dft", "known_error": "In our tests on 74 crystals, none a known magnet or with a U, 83 quadrupole couplings lay typically 10% from the measured ones, but small ones can be far off, and in four salts with nearly degenerate d orbitals Fe's Mössbauer splittings were mostly 1.6 to 3 times too large."}, "notes": ["The gradients are for atoms at rest. Vzz is the tensor's principal value of largest size. A coupling is the size of eQVzz/h, for the isotope's tabulated quadrupole moment Q (Stone, IAEA, INDC(NDS)-0833, 2021). A site's number counts its element's sites in the structure's order.", "The gradients are those of the magnetic state, whose order, uneven filling of the orbitals or slight distortion can give a site a gradient or an asymmetry that the structure's symmetry forbids. Where it makes a site's atoms differ, the largest is given. An NQR line leaves out the hyperfine field of that order, which would split it.", "The remaining notes are on the crystal's structure and ground state.", "The gap in r²SCAN+U may be too narrow, but a U on Mo or W can also open a gap in a crystal that is really a metal.", "r²SCAN+U can choose the wrong magnetic order, or give one to a crystal that really has none.", "A U can give moments to a compound with one d electron that really has none, as it does the metal SrVO₃, and VO₂, whose ions really pair.", "With a U, an order of the d orbitals can distort a crystal far more than it really does."], "caution": "Some of these results are doubtful; see the notes after them.", "values": {"sites": {"Li1": {"Vzz_1e21_V_per_m2": 0.1, "asymmetry": 0.96, "Vzz_axis": "at 86° to its shortest bond (to O)", "isotope": "7Li", "quadrupole_coupling_size_MHz": 0.097, "highest_NQR_line_MHz": 0.055}, "Li2": {"Vzz_1e21_V_per_m2": -0.057, "asymmetry": 0.88, "Vzz_axis": "at 27° to its shortest bond (to O)", "isotope": "7Li", "quadrupole_coupling_size_MHz": 0.055, "highest_NQR_line_MHz": 0.031}, "Mo1": {"Vzz_1e21_V_per_m2": -9.26, "asymmetry": 0.87, "isotope": "95Mo", "quadrupole_coupling_size_MHz": 4.93, "highest_NQR_line_MHz": 1.33}, "Mo2": {"Vzz_1e21_V_per_m2": 11.0, "asymmetry": 0.94, "isotope": "95Mo", "quadrupole_coupling_size_MHz": 5.87, "highest_NQR_line_MHz": 1.57}, "Mo3": {"Vzz_1e21_V_per_m2": -4.91, "asymmetry": 0.43, "isotope": "95Mo", "quadrupole_coupling_size_MHz": 2.61, "highest_NQR_line_MHz": 0.758}, "Mo4": {"Vzz_1e21_V_per_m2": 7.52, "asymmetry": 0.42, "isotope": "95Mo", "quadrupole_coupling_size_MHz": 4.0, "highest_NQR_line_MHz": 1.16}, "P1": {"Vzz_1e21_V_per_m2": 3.49, "asymmetry": 0.16}, "P2": {"Vzz_1e21_V_per_m2": -1.84, "asymmetry": 0.82}, "P3": {"Vzz_1e21_V_per_m2": 3.5, "asymmetry": 0.87}, "P4": {"Vzz_1e21_V_per_m2": 3.39, "asymmetry": 0.83}, "O1": {"Vzz_1e21_V_per_m2": 10.3, "asymmetry": 0.41, "isotope": "17O", "quadrupole_coupling_size_MHz": 6.35, "highest_NQR_line_MHz": 1.85}, "O2": {"Vzz_1e21_V_per_m2": 10.1, "asymmetry": 0.19, "isotope": "17O", "quadrupole_coupling_size_MHz": 6.26, "highest_NQR_line_MHz": 1.86}, "O3": {"Vzz_1e21_V_per_m2": 5.89, "asymmetry": 0.72, "isotope": "17O", "quadrupole_coupling_size_MHz": 3.64, "highest_NQR_line_MHz": 1.01}, "O4": {"Vzz_1e21_V_per_m2": 5.39, "asymmetry": 0.9, "isotope": "17O", "quadrupole_coupling_size_MHz": 3.34, "highest_NQR_line_MHz": 0.898}, "O5": {"Vzz_1e21_V_per_m2": 9.27, "asymmetry": 0.1, "isotope": "17O", "quadrupole_coupling_size_MHz": 5.74, "highest_NQR_line_MHz": 1.72}, "O6": {"Vzz_1e21_V_per_m2": 10.2, "asymmetry": 0.11, "isotope": "17O", "quadrupole_coupling_size_MHz": 6.3, "highest_NQR_line_MHz": 1.89}, "O7": {"Vzz_1e21_V_per_m2": 10.2, "asymmetry": 0.2, "isotope": "17O", "quadrupole_coupling_size_MHz": 6.34, "highest_NQR_line_MHz": 1.89}, "O8": {"Vzz_1e21_V_per_m2": -3.29, "asymmetry": 0.5, "isotope": "17O", "quadrupole_coupling_size_MHz": 2.04, "highest_NQR_line_MHz": 0.585}, "O9": {"Vzz_1e21_V_per_m2": 9.25, "asymmetry": 0.14, "isotope": "17O", "quadrupole_coupling_size_MHz": 5.73, "highest_NQR_line_MHz": 1.71}, "O10": {"Vzz_1e21_V_per_m2": 10.2, "asymmetry": 0.25, "isotope": "17O", "quadrupole_coupling_size_MHz": 6.32, "highest_NQR_line_MHz": 1.87}, "O11": {"Vzz_1e21_V_per_m2": -3.7, "asymmetry": 0.71, "isotope": "17O", "quadrupole_coupling_size_MHz": 2.29, "highest_NQR_line_MHz": 0.636}, "O12": {"Vzz_1e21_V_per_m2": 9.97, "asymmetry": 0.1, "isotope": "17O", "quadrupole_coupling_size_MHz": 6.17, "highest_NQR_line_MHz": 1.85}, "O13": {"Vzz_1e21_V_per_m2": 9.84, "asymmetry": 0.51, "isotope": "17O", "quadrupole_coupling_size_MHz": 6.09, "highest_NQR_line_MHz": 1.75}, "O14": {"Vzz_1e21_V_per_m2": 10.3, "asymmetry": 0.39, "isotope": "17O", "quadrupole_coupling_size_MHz": 6.36, "highest_NQR_line_MHz": 1.85}, "O15": {"Vzz_1e21_V_per_m2": 10.3, "asymmetry": 0.17, "isotope": "17O", "quadrupole_coupling_size_MHz": 6.35, "highest_NQR_line_MHz": 1.9}, "O16": {"Vzz_1e21_V_per_m2": 9.84, "asymmetry": 0.44, "isotope": "17O", "quadrupole_coupling_size_MHz": 6.09, "highest_NQR_line_MHz": 1.76}, "O17": {"Vzz_1e21_V_per_m2": 9.12, "asymmetry": 0.03, "isotope": "17O", "quadrupole_coupling_size_MHz": 5.64, "highest_NQR_line_MHz": 1.69}, "O18": {"Vzz_1e21_V_per_m2": 9.08, "asymmetry": 0.08, "isotope": "17O", "quadrupole_coupling_size_MHz": 5.62, "highest_NQR_line_MHz": 1.68}, "O19": {"Vzz_1e21_V_per_m2": -4.95, "asymmetry": 0.07, "isotope": "17O", "quadrupole_coupling_size_MHz": 3.06, "highest_NQR_line_MHz": 0.918}, "O20": {"Vzz_1e21_V_per_m2": 10.4, "asymmetry": 0.13, "isotope": "17O", "quadrupole_coupling_size_MHz": 6.42, "highest_NQR_line_MHz": 1.92}, "O21": {"Vzz_1e21_V_per_m2": -5.26, "asymmetry": 0.05, "isotope": "17O", "quadrupole_coupling_size_MHz": 3.26, "highest_NQR_line_MHz": 0.976}, "O22": {"Vzz_1e21_V_per_m2": 9.68, "asymmetry": 0.23, "isotope": "17O", "quadrupole_coupling_size_MHz": 5.99, "highest_NQR_line_MHz": 1.78}}}, "structure": {"cell": {"a": 7.458, "b": 8.959, "c": 12.761, "alpha": 89.65, "beta": 90.02, "gamma": 74.15}, "sites": [["Li", "1a", 0, 0, 0], ["Li", "1b", 0, 0, 0.5], ["Mo", "2i", 0.1071, 0.2942, 0.8726], ["Mo", "2i", 0.1077, 0.2948, 0.3766], ["Mo", "2i", 0.3327, 0.8508, 0.8731], ["Mo", "2i", 0.336, 0.8435, 0.376], ["P", "2i", 0.01, 0.3262, 0.1242], ["P", "2i", 0.0121, 0.3251, 0.6242], ["P", "2i", 0.4222, 0.8851, 0.1254], ["P", "2i", 0.4241, 0.8858, 0.6239], ["O", "2i", 0.0762, 0.8109, 0.3863], ["O", "2i", 0.0906, 0.8074, 0.8848], ["O", "2i", 0.1253, 0.6396, 0.6247], ["O", "2i", 0.1255, 0.6384, 0.1259], ["O", "2i", 0.1346, 0.521, 0.3654], ["O", "2i", 0.1358, 0.2896, 0.2209], ["O", "2i", 0.1357, 0.312, 0.0285], ["O", "2i", 0.1372, 0.0909, 0.8848], ["O", "2i", 0.137, 0.5197, 0.8692], ["O", "2i", 0.1396, 0.3207, 0.5291], ["O", "2i", 0.1408, 0.0926, 0.3881], ["O", "2i", 0.1415, 0.2932, 0.7217], ["O", "2i", 0.2885, 0.8822, 0.5341], ["O", "2i", 0.2942, 0.8898, 0.0288], ["O", "2i", 0.2992, 0.8898, 0.2212], ["O", "2i", 0.3061, 0.8843, 0.7269], ["O", "2i", 0.4063, 0.2486, 0.8777], ["O", "2i", 0.4067, 0.2504, 0.3742], ["O", "2i", 0.4642, 0.6621, 0.3772], ["O", "2i", 0.4677, 0.0428, 0.6234], ["O", "2i", 0.4695, 0.6716, 0.8793], ["O", "2i", 0.4768, 0.0433, 0.121]], "relaxed_in": "r²SCAN+U (U = 2.7 eV on Mo)", "starting_structure": "a calculated one from the Materials Project"}, "ground_state": {"method": "r²SCAN+U", "program": "dft", "energy_above_hull_meV_per_atom": 14, "magnetic_order": "antiferromagnetic", "kind_of_order_is_decided_in_this_method": false}, "notes_on_the_results": {"notes": ["Where the asymmetry is near 1, Vzz's sign and axis say little.", "The remaining notes are on the crystal's structure and ground state.", "The crystal's relaxation began in space group P-1 with 31 atoms in the primitive cell, and didn't keep that symmetry.", "Against the structure on which the magnetic orders were first compared, the lowest one's relaxation shifts atoms by up to 0.08 Å.", "The electrons with a U may settle in several states, and this is the lowest that a search found in this cell."]}, "run_times": {"this_property": ["r²SCAN+U single point with electric field gradients (124 atoms, 32 k-points, spin-polarised): 8.8 min on 32 vCPUs (Intel Xeon)."]}}